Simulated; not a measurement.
{"material": "amorphous C₈₆H₁₄ at 2.292 g/cm³", "family": "covalent amorphous films", "design": {"base": "C", "second": "H", "second_percent": 14, "third": null, "third_percent": 0, "fourth": null, "fourth_percent": 0, "packing": 72}, "nominal_atomic_percent": {"C": 86.0, "H": 14.0}, "method": "One cell of this glass, which learned potentials quenched from the melt and DFT then relaxed. One cell's values scatter about the glass's. Springs hindered gas molecules from forming while it was hot, and where there is Si they also hinder any O from bonding to C or H. The density is an input. So fast a quench leaves far more dangling bonds than a real film has, and the composition may really crystallise or unmix. VASP then calculated the cells in r²SCAN+rVV10 at one k-point, without spin. A cell counts as relaxed if no force is over 0.15 eV/Å. A learned potential proposes how the ions follow a strain or a field, and directions in which it slides are pinned. That can leave one cell's modulus a fifth too high. The moduli are Voigt's averages, an upper bound. Neighbours are counted within 0.4 Å of the sum of their covalent radii but not across four-membered rings, and their means are over the atoms other than hydrogen. The mean bond length averages each kind of bond's median, and leaves out bonds to hydrogen. The formation energy is from the elements' crystals and molecules, whose runs had their own cutoff and k-meshes, with no correction. The electrons' responses are plain r²SCAN's. The spectrum is of independent electrons on a finer mesh, with the empty bands raised by HSE06's shift. The index is at 633 nm, from ε∞ in a finite field, with that spectrum's dispersion. A defect's absorption can pull a cell's index below √ε∞.", "check_against_measurements": {"summary": "Against measurements on deposited films, at their measured densities, this method's mean error, and its root-mean-square error in a change, were: Young's modulus 15% high and 31% (9 cases, and 4 with no value); index 31% high and 76% (10 cases, and 7 with no value); dielectric constant κ 4% low and 23% (13 cases, and 1 with no value). Over amorphous materials of all sorts, they were 1% high and 2% for 50 bond lengths, and 1% high and 13% for 53 coordination numbers. The index did no better than predicting no change. No formation energy or thermal conductivity was compared.", "properties": {"Young's modulus": {"bar": "missed, with an error in a change of 31%, against a bar of 22% and 143% for predicting no change", "least_change_taken_as_resolved": "37%"}, "dielectric constant κ": {"bar": "missed, with an error in a change of 23%, against a bar of 15% and 40% for predicting no change", "least_change_taken_as_resolved": "27%"}, "mean bond length": {"bar": "missed, with an error in a change of 2.7% among films, against a bar of 2% and 22% for predicting no change", "least_change_taken_as_resolved": "4%"}, "mean coordination number": {"bar": "missed, with an error in a change of 13% (15% among films), against a bar of 10% and 69% for predicting no change", "least_change_taken_as_resolved": "17%"}}, "failed": {"refractive index": "an error in a change of 76%, against a bar of 3.5% and 18% for predicting no change"}}, "atoms_in_the_cell": {"C": 98, "H": 16}, "density_g_per_cm3": 2.292, "youngs_modulus_gpa": 221.108, "mean_coordination": 3.143, "mean_bond_length_angstrom": 1.428, "formation_energy_ev_per_atom": 0.468, "pressure_gpa": 10.841, "bulk_modulus_gpa": 186.499, "shear_modulus_gpa": 84.885, "hse06_gap_between_levels_at_gamma_ev": 0.431, "failures": ["It gave no response to a field. Its gap in r²SCAN is under 0.25 eV, which is too narrow for a finite field."], "structure_from_the_learned_potential": {"cubic_cell_side_angstrom": 9.526, "positions_angstrom": {"C": [[5.132, 5.852, 5.627], [4.177, 2.184, 0.668], [1.868, 2.375, 9.487], [8.109, 8.138, 2.301], [1.187, 8.465, 3.453], [5.396, 2.263, 1.424], [3.695, 5.823, 1.064], [4.717, 9.04, 2.784], [2.844, 2.122, 0.947], [0.028, 8.265, 4.166], [3.059, 8.956, 5.209], [6.777, 9.282, 8.732], [7.095, 5.688, 4.374], [1.88, 4.298, 6.162], [7.787, 5.1, 8.994], [8.495, 6.348, 6.978], [2.208, 2.807, 8.17], [5.509, 8.801, 1.637], [9.525, 8.873, 8.53], [5.643, 5.529, 0.68], [1.3, 4.494, 3.621], [4.047, 2.422, 4.658], [7.564, 5.998, 7.942], [7.063, 2.219, 3.112], [4.893, 6.005, 1.923], [5.308, 9.051, 6.234], [9.329, 0.051, 6.184], [4.879, 1.75, 3.844], [7.559, 4.841, 1.874], [3.615, 2.685, 7.872], [8.376, 7.22, 5.856], [2.481, 5.472, 1.55], [7.806, 6.884, 4.632], [4.213, 3.561, 6.992], [0.252, 1.282, 5.432], [7.309, 3.171, 5.432], [8.347, 7.788, 3.61], [8.872, 8.672, 0.213], [8.914, 2.765, 0.092], [8.016, 1.938, 2.145], [9.522, 4.488, 3.328], [4.517, 2.212, 8.828], [3.417, 3.755, 4.606], [6.979, 5.147, 0.627], [0.327, 5.897, 7.228], [5.595, 3.772, 6.877], [8.922, 4.788, 2.069], [9.241, 1.637, 2.766], [1.105, 6.707, 8.293], [1.413, 3.665, 7.407], [5.71, 2.266, 2.769], [1.455, 5.165, 0.692], [2.634, 8.46, 8.689], [4.711, 8.793, 7.499], [2.539, 8.487, 1.596], [6.442, 2.304, 0.456], [0.535, 4.627, 8.088], [4.501, 5.614, 9.431], [9.34, 8.313, 1.482], [5.981, 4.882, 6.181], [7.796, 2.302, 0.817], [3.392, 4.356, 6.084], [9.259, 8.38, 5.568], [5.379, 8.97, 8.717], [0.151, 4.768, 0.908], [5.914, 2.124, 8.709], [3.647, 4.751, 3.561], [1.238, 8.059, 8.487], [2.659, 6.568, 6.111], [0.595, 2.22, 0.553], [3.333, 8.652, 2.768], [6.935, 8.526, 1.528], [6.748, 1.767, 7.552], [4.52, 9.209, 5.161], [6.629, 2.759, 6.63], [2.514, 8.666, 3.887], [4.792, 5.425, 3.251], [9.016, 4.264, 9.133], [7.482, 8.78, 0.261], [1.138, 8.362, 2.012], [7.505, 0.557, 7.814], [4.972, 0.304, 3.957], [3.273, 8.598, 0.4], [1.488, 5.504, 8.853], [8.852, 0.096, 7.555], [2.379, 5.296, 3.012], [8.987, 1.653, 4.219], [1.861, 3.685, 4.729], [0.777, 1.757, 1.911], [3.742, 5.783, 5.982], [2.195, 1.906, 2.243], [7.099, 4.563, 5.312], [1.368, 5.749, 6.101], [5.63, 5.857, 4.305], [7.754, 2.258, 4.376], [4.719, 8.75, 0.416], [2.641, 8.035, 6.308], [3.369, 8.436, 7.534]], "H": [[6.637, 6.554, 7.972], [6.913, 4.633, 2.702], [1.294, 1.137, 5.168], [5.204, 7.028, 2.044], [2.294, 2.856, 2.776], [0.201, 2.109, 6.144], [2.625, 1.149, 2.881], [1.605, 8.281, 6.507], [2.66, 0.391, 5.564], [8.873, 4.052, 4.058], [1.498, 2.68, 4.712], [0.853, 5.933, 5.158], [3.633, 1.842, 5.468], [6.359, 9.243, 6.126], [4.283, 5.457, 8.39], [2.295, 6.319, 3.43]]}}, "structure_relaxed_by_dft": {"cubic_cell_side_angstrom": 9.526, "positions_angstrom": {"C": [[5.153, 5.86, 5.595], [4.2, 2.179, 0.676], [1.891, 2.386, 9.501], [8.102, 8.181, 2.312], [1.167, 8.477, 3.452], [5.416, 2.228, 1.426], [3.697, 5.768, 1.038], [4.716, 8.997, 2.79], [2.868, 2.114, 0.952], [0.001, 8.334, 4.174], [3.025, 8.958, 5.195], [6.781, 9.254, 8.7], [7.142, 5.714, 4.373], [1.882, 4.298, 6.159], [7.777, 5.089, 8.98], [8.504, 6.344, 6.977], [2.213, 2.811, 8.175], [5.513, 8.804, 1.623], [0.007, 8.853, 8.534], [5.636, 5.539, 0.644], [1.304, 4.493, 3.618], [4.059, 2.421, 4.66], [7.551, 5.988, 7.928], [7.07, 2.194, 3.125], [4.887, 5.98, 1.889], [5.275, 9.127, 6.213], [9.321, 0.095, 6.221], [4.9, 1.749, 3.844], [7.534, 4.809, 1.872], [3.623, 2.681, 7.864], [8.402, 7.247, 5.861], [2.486, 5.433, 1.55], [7.815, 6.916, 4.638], [4.206, 3.59, 7.018], [0.226, 1.34, 5.498], [7.309, 3.187, 5.426], [8.321, 7.831, 3.623], [8.861, 8.61, 0.207], [8.924, 2.727, 0.069], [8.045, 1.924, 2.163], [0.002, 4.494, 3.316], [4.542, 2.225, 8.83], [3.425, 3.747, 4.61], [6.968, 5.128, 0.607], [0.336, 5.892, 7.219], [5.602, 3.81, 6.894], [8.905, 4.781, 2.06], [9.271, 1.65, 2.799], [1.11, 6.698, 8.305], [1.393, 3.641, 7.409], [5.724, 2.257, 2.77], [1.451, 5.114, 0.709], [2.634, 8.474, 8.692], [4.696, 8.825, 7.48], [2.55, 8.422, 1.603], [6.468, 2.271, 0.467], [0.524, 4.621, 8.086], [4.497, 5.649, 9.39], [9.339, 8.325, 1.495], [6.013, 4.92, 6.217], [7.819, 2.263, 0.827], [3.393, 4.377, 6.108], [9.254, 8.421, 5.588], [5.371, 8.988, 8.697], [0.131, 4.725, 0.903], [5.934, 2.132, 8.71], [3.671, 4.751, 3.565], [1.241, 8.046, 8.503], [2.672, 6.572, 6.099], [0.616, 2.226, 0.576], [3.337, 8.553, 2.78], [6.915, 8.506, 1.512], [6.761, 1.784, 7.544], [4.47, 9.241, 5.147], [6.626, 2.78, 6.625], [2.494, 8.636, 3.884], [4.824, 5.399, 3.232], [9.009, 4.246, 9.129], [7.471, 8.707, 0.227], [1.135, 8.339, 2.016], [7.515, 0.563, 7.825], [4.934, 0.3, 3.927], [3.278, 8.597, 0.4], [1.458, 5.502, 8.898], [8.875, 0.114, 7.593], [2.396, 5.285, 3.012], [9.015, 1.682, 4.24], [1.86, 3.681, 4.74], [0.801, 1.745, 1.923], [3.759, 5.792, 5.971], [2.226, 1.861, 2.249], [7.135, 4.582, 5.331], [1.377, 5.75, 6.099], [5.66, 5.819, 4.28], [7.752, 2.25, 4.39], [4.715, 8.759, 0.398], [2.62, 8.04, 6.302], [3.352, 8.459, 7.525]], "H": [[6.631, 6.561, 7.969], [6.868, 4.567, 2.677], [1.298, 1.225, 5.338], [5.102, 7.029, 1.985], [2.328, 2.787, 2.819], [0.127, 2.173, 6.207], [2.655, 1.077, 2.856], [1.575, 8.259, 6.474], [2.598, 0.404, 5.508], [8.881, 4.031, 4.036], [1.485, 2.682, 4.688], [0.869, 5.951, 5.149], [3.677, 1.858, 5.504], [6.325, 9.351, 6.101], [4.281, 5.628, 8.335], [2.325, 6.303, 3.462]]}}, "run_times": ["melt and quenches on learned NEPs in LAMMPS, and an anneal on PET-MAD-S 1.6, 6 runs (113 to 114 atoms): 5,713 to 8,437 s each on 4 vCPUs (AMD EPYC).", "r²SCAN+rVV10 relaxation in VASP, 4 runs (113 to 114 atoms): 211 to 474 s each on 16 vCPUs (AMD EPYC, Intel Xeon).", "r²SCAN response to a field in VASP, with no result, 2 runs: 28 to 45 s each on 16 vCPUs (AMD EPYC).", "r²SCAN+rVV10 elastic constants in VASP, 4 runs (113 to 114 atoms): 604 to 760 s each on 16 vCPUs (AMD EPYC).", "HSE06 levels in VASP, 3 runs (113 to 114 atoms): 51 to 98 s each on 16 vCPUs (AMD EPYC, Intel Xeon).", "r²SCAN optical spectrum in VASP, 3 runs (113 to 114 atoms): 278 to 309 s each on 16 vCPUs (AMD EPYC).", "r²SCAN response to a field in VASP (114 atoms): 1,253 s on 16 vCPUs (AMD EPYC).", "r²SCAN+rVV10 force constants in VASP (114 atoms): 321 s on 16 vCPUs (Intel Xeon)."]}